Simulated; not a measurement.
{"formula": "Mg3Zn8Sn", "space_group": "P3m1", "property": "orbital make-up of the electronic states", "method": {"name": "r²SCAN, with Löwdin's projections of the states", "program": "our DFT code", "known_error": "In our tests on 61 crystals, our DFT code and VASP agreed within 0.05 eV on a centre and 1 point on a share nine times in ten, but another choice of orbitals often changes a share by 10 to 60% of itself, and typically moves a centre by 0.1 eV, or by 0.3 for an early metal's d and 0.7 for a metal's p."}, "notes": ["Our DFT code projects the states on free atoms' orbitals, made orthogonal by Löwdin's method, and our own script averages over energy, so counts and shares are approximate.", "A shell's centre is the mean energy of the middle 80% of its filled states, over all its element's atoms, and its marks are the means around their 10% and 90% points. Its count includes its share of the bonds, so a formally empty shell has one too.", "In our tests against measurement (in arXiv:1505.05245 and arXiv:2007.11150), r²SCAN put the d states of Zn and Cd 1.6 to 3.2 eV too high.", "Energies are from the Fermi level, and states are counted down to −17 eV. A shell may have gaps between its marks, so its centre is a mean and needn't be a level. Weight in a distant band can pull a mark far out, and the centre too.", "Densities of states are of both spins, and are converged to about 5%, except beside narrow peaks and in dips. Those at the Fermi level are averaged over about 0.1 eV, so beside a steep edge they take in its tail.", "These states are calculated without spin–orbit coupling, which would split Sn 5p.", "The remaining notes are on the crystal's structure and ground state.", "r²SCAN puts grey tin, the reference for Sn, about 0.1 eV per atom too far below white tin, the metal (against the real difference in Mehl et al., arXiv:2010.07168). So a metal's formation energy can be about 0.1 eV too high for each Sn atom, as our fit to measured intermetallics also finds, with a wide scatter. That changes its energy above the hull only where elemental Sn is a competing phase."], "caution": "Some of these results are doubtful; see the notes after them.", "values": {"filled_shells": {"Zn 3d": {"electrons_per_atom": 10.0, "centre_eV": -7.98, "lower_mark_eV": -8.5, "upper_mark_eV": -7.5}, "Sn 5s": {"electrons_per_atom": 1.9, "centre_eV": -7.51, "lower_mark_eV": -10.3, "upper_mark_eV": -2.3}, "Sn 5p": {"electrons_per_atom": 3.7, "centre_eV": -3.87, "lower_mark_eV": -7.8, "upper_mark_eV": -1.0}}, "states_at_the_fermi_level_per_eV_per_atom": 0.24, "mean_states_per_eV_per_atom_in_ranges_from_the_fermi_level": {"−1.5 to 0 eV": 0.28, "−0.3 to 0 eV": 0.25, "0 to 0.3 eV": 0.27, "0 to 1.5 eV": 0.3}, "shares_at_the_fermi_level_percent": {"Sn 5p": 11, "Sn 5s": 2, "Zn 3d": 2, "the rest": 86}, "states_at_the_fermi_level_per_eV_per_atom_of_its_element": {"Zn 3d": 0.007, "Sn 5s": 0.057, "Sn 5p": 0.31}}, "structure": {"cell": {"a": 5.186, "c": 8.588}, "sites": [["Mg", "1a", 0, 0, 0], ["Mg", "1a", 0, 0, 0.3653], ["Mg", "1b", "1/3", "2/3", 0.4911], ["Zn", "1c", "2/3", "1/3", 0.4354], ["Zn", "1c", "2/3", "1/3", 0.9347], ["Zn", "3d", 0.4983, 0.5017, 0.1875], ["Zn", "3d", 0.8366, 0.1634, 0.6758], ["Sn", "1b", "1/3", "2/3", 0.8675]], "relaxed_in": "r²SCAN", "starting_structure": "a calculated one from the Alexandria database"}, "ground_state": {"method": "r²SCAN", "program": "our DFT code", "energy_above_hull_meV_per_atom": 56, "magnetic_order": "none"}, "notes_on_the_results": {"notes": ["Within 1.5 eV of the Fermi level the density of states, per eV and atom and averaged over about 0.1 eV, is highest (0.36) at +1.30 eV. Within 1.5 eV of the Fermi level it is lowest (0.23) at −0.05 eV.", "The rest of the states lies in shells that aren't named, such as most elements' outer s, or in no orbital, as between the atoms. At the Fermi level it is so large that the named shells are a poor description. Most metals' empty p shells aren't projected on, so their neighbours' counts and shares take in part of that weight."]}, "run_times": {"this_property": ["Our DFT code, r²SCAN single point with density of states (12 atoms, 256 k-points, 1,800-point k-mesh for the density of states): 34 s on 16 vCPUs (AMD EPYC)."]}}